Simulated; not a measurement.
{"formula": "SrMgF4", "space_group": "P2_1/c", "property": "refractive index and optical absorption", "method": {"name": "r²SCAN by independent particles, moved to HSE06's gap, without excitons, local fields, phonons or spin–orbit coupling", "program": "dft", "known_error": "In our tests on 54 crystals with direct gaps over 1.2 eV, it missed the refractive index measured below the gap by 3% on average, while Abbe numbers were about a quarter too high, and absorption near the edge was often only half the measured."}, "notes": ["The onsets rest on HSE06's gap, which is too narrow in such halides, and leave out excitons, which lower a real edge and so take back part of that error. In our tests on five, that gap lay from 1.5 eV under the measured edge of absorption to 0.3 above it.", "The remaining notes are on the crystal's structure and ground state.", "The gap of a halide in r²SCAN is typically 25 to 35% too narrow, by our tests."], "caution": "The crystal's structure or ground state is in some doubt; see the notes after the results.", "values": {"refractive_index_at_long_wavelengths": 1.43, "electronic_permittivity": 2.04, "refractive_index_at_589_nm": 1.43, "refractive_index_at_589_nm_by_polarisation": {"nearly perpendicular to the bc plane": 1.42, "at 7° from c": 1.44, "along b": 1.44}, "birefringence_at_long_wavelengths": 0.014, "birefringence_at_589_nm": 0.015, "abbe_number": 110, "onset_of_direct_absorption_at_1_per_μm_eV": 9.3, "onset_above_band_gap_eV": 0.12, "onset_of_direct_absorption_at_10_per_μm_eV": 9.88, "direct_absorption_at_589_nm_per_μm": 0, "efficiency_of_an_ideal_solar_cell_0.5_μm_thick_by_direct_absorption_percent": 0.0}, "structure": {"cell": {"a": 7.536, "b": 5.562, "c": 7.862, "beta": 101.84}, "sites": [["Sr", "4e", 0.1764, 0.2284, 0.4089], ["Mg", "4e", 0.3339, 0.7269, 0.2031], ["F", "4e", 0.1116, 0.5165, 0.1661], ["F", "4e", 0.1635, 0.5057, 0.639], ["F", "4e", 0.3299, 0.6745, 0.9493], ["F", "4e", 0.4408, 0.0933, 0.7802]], "relaxed_in": "r²SCAN", "starting_structure": "a calculated one from the Alexandria database"}, "ground_state": {"method": "r²SCAN", "program": "dft", "energy_above_hull_meV_per_atom": 24, "magnetic_order": "none"}, "notes_on_the_results": {"notes": ["Every transition is moved up by 1.37 eV, which makes the least direct gap 9.18 eV, as in HSE06. That is also its band gap.", "The transition across r²SCAN's least direct gap, at Γ, is forbidden or nearly so: its Kane energy 2|p|²/m is under 0.01 eV. The first transition at that point whose mean Kane energy is 1 eV or more lies 0.11 eV higher.", "Some polarisation reaches 1 per μm at 9.27 eV, and at 9.37 eV all of them do, a spread of 0.10 eV. The first polarisation lies at 4° from a and the last along b, 90° apart.", "Up to 16 eV, the mean ε₂, smoothed by 0.1 eV, has a peak of 2.3 at 13.7 eV.", "The remaining notes are on the crystal's structure and ground state.", "Another structure of this formula, a measured one (COD 2012071) in space group P2_1, lies 8 meV per atom below the crystal."]}, "run_times": {"this_property": ["HSE06 single point with band energies (24 atoms, 18 k-points, bands at 6 k-points): 22 s on 16 vCPUs (AMD EPYC).", "r²SCAN single point with independent-particle optics (24 atoms, 54 k-points, 201 bands, k·p interpolation between the k-points): 2.3 min on 4 vCPUs (AMD EPYC).", "r²SCAN single point with independent-particle optics (24 atoms, 54 k-points, 1 k-point for the optics, 77 empty bands): 44 s on 4 vCPUs (AMD EPYC).", "Together these used 18 vCPU-minutes."]}}